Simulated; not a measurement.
{"formula": "NbRuGe", "space_group": "Pnma", "property": "orbital make-up of the electronic states", "method": {"name": "r²SCAN, with Löwdin's projections of the states", "program": "our DFT code", "known_error": "In our tests on 61 crystals, our DFT code and VASP agreed within 0.05 eV on a centre and 1 point on a share nine times in ten, but another choice of orbitals often changes a share by 10 to 60% of itself, and typically moves a centre by 0.1 eV, or by 0.3 for an early metal's d and 0.7 for a metal's p."}, "notes": ["Our DFT code projects the states on free atoms' orbitals, made orthogonal by Löwdin's method, and our own script averages over energy, so counts and shares are approximate.", "A shell's centre is the mean energy of the middle 80% of its filled states, over all its element's atoms, and its marks are the means around their 10% and 90% points. Its count includes its share of the bonds, so a formally empty shell has one too.", "Energies are from the Fermi level, and states are counted down to −12 eV, or −17 for Nb 4d, Ge 4s and Ge 4p. A shell may have gaps between its marks, so its centre is a mean and needn't be a level. Weight in a distant band can pull a mark far out, and the centre too.", "Densities of states are of both spins, and are converged to about 5%, except beside narrow peaks and in dips. Those at the Fermi level are averaged over about 0.1 eV, so beside a steep edge they take in its tail.", "The rest of the states lies in shells that aren't named, such as most elements' outer s, or in no orbital, as between the atoms. Most metals' empty p shells aren't projected on, so their neighbours' counts and shares take in part of that weight."], "values": {"filled_shells": {"Nb 4d": {"electrons_per_atom": 4.2, "centre_eV": -2.59, "lower_mark_eV": -6.2, "upper_mark_eV": -0.6}, "Ru 4d": {"electrons_per_atom": 7.4, "centre_eV": -2.71, "lower_mark_eV": -5.2, "upper_mark_eV": -0.8}, "Ge 4s": {"electrons_per_atom": 1.2, "centre_eV": -9.86, "lower_mark_eV": -10.6, "upper_mark_eV": -6.2}, "Ge 4p": {"electrons_per_atom": 2.8, "centre_eV": -3.98, "lower_mark_eV": -5.8, "upper_mark_eV": -1.4}}, "states_at_the_fermi_level_per_eV_per_atom": 0.73, "mean_states_per_eV_per_atom_in_ranges_from_the_fermi_level": {"−1.5 to 0 eV": 0.79, "−0.3 to 0 eV": 0.59, "0 to 0.3 eV": 0.76, "0 to 1.5 eV": 0.69}, "shares_at_the_fermi_level_percent": {"Nb 4d": 47, "Ru 4d": 43, "Ge 4p": 6, "Ge 4s": 1, "the rest": 4}, "states_at_the_fermi_level_per_eV_per_atom_of_its_element": {"Nb 4d": 1.03, "Ru 4d": 0.94, "Ge 4s": 0.014, "Ge 4p": 0.12}}, "structure": {"cell": {"a": 6.357, "b": 3.958, "c": 7.378}, "sites": [["Nb", "4c", 0.0215, 0.25, 0.1913], ["Ru", "4c", 0.1479, 0.25, 0.5618], ["Ge", "4c", 0.2635, 0.25, 0.881]], "relaxed_in": "r²SCAN", "starting_structure": "a calculated one, made by putting other elements into a structure from the Materials Project or the Crystallography Open Database and relaxing it with the learned potential PET-OMat"}, "ground_state": {"method": "r²SCAN", "program": "our DFT code", "energy_above_hull_meV_per_atom": 12, "magnetic_order": "none"}, "notes_on_the_results": {"notes": ["Within 1.5 eV of the Fermi level the density of states, per eV and atom and averaged over about 0.1 eV, is highest (1.11) at −1.20 eV. Within 1.5 eV of the Fermi level it is lowest (0.31) at +0.55 eV.", "The remaining notes are on the crystal's structure and ground state.", "The crystal lies 12 meV per atom above another structure of this formula, one built by analogy with a form of NbRuSi, in space group Ima2."]}, "run_times": {"this_property": ["Our DFT code, r²SCAN single point with density of states (12 atoms, 270 k-points, 1,683-point k-mesh for the density of states): 28 s on 16 vCPUs (AMD EPYC)."]}}